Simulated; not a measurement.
{"series": "Al(Me-amd)(C2H5)2* (Me-amd is N,N'-dimethylacetamidinate, C4H9N2), on the clean faces of conductors", "what_changes": "the face", "about": "These values are gathered from the members' own records, and the series may have further members that aren't given here. A pair of members is compared in the methods that have both. The methods disagree on it if two put it in opposite orders, each by more than any stated margin, and it's otherwise too close to tell if one is within that margin. Signs are counted likewise. A percentage is null where the mean size is within the margin. Agreement between methods doesn't show that they're right.", "quantities": [{"quantity": "the energy of Al(Me-amd)(C2H5)2(g) → Al(Me-amd)(C2H5)2*, in eV", "methods_and_checks": ["Plane-wave PAW DFT. rev-vdW-DF2 made the structures and vibrations, from starts that learned potentials proposed, and r²SCAN+rVV10, optB88-vdW and RPBE are single points on those structures. optB88-vdW is close kin to rev-vdW-DF2, so their agreement shows little, and RPBE has no dispersion, so it binds large fragments too weakly. A star marks what is adsorbed. Each fragment is alone in its cell on a clean face, where a film that grows is crowded and rough. Energies are electronic, with no zero-point energy unless they say so. Against 9 binding energies of H, O and small molecules on Ru, Rh and Ir, derived from measurements, the mean absolute error was 0.33 eV (29% of the mean size) in rev-vdW-DF2, 0.49 (43%) in r²SCAN+rVV10, 0.33 (29%) in optB88-vdW and 0.29 (25%) in RPBE. In rev-vdW-DF2, all of them were too strong. RPBE's error is mostly that of NH₃ and two alkanes, which it binds too weakly or not at all. In rev-vdW-DF2, 7 differences between them of over 0.2 eV (0.61 on average) were 25% off, and 100% had the right sign. So rev-vdW-DF2 missed our pass mark (0.2 eV and 25%, with differences under 50% off and 85% right in sign). Trends between faces are barely tested. No measured case had a halogen, a precursor or a large ligand, or was on Mo or a compound. In all 26 whole reactions that were checked against tabulated enthalpies (of metal halides, carbonyls and RuO₄), all four methods put the way from the gaseous precursor to the film too far uphill, by a mean 1.6 to 1.9 eV a molecule (47% to 57% of the mean size). Their spread doesn't show this error, and how it's shared among the steps is unknown."], "members": [{"member": "Al₃Sc(111)", "rev-vdW-DF2": -1.44, "r²SCAN+rVV10": -1.48, "optB88-vdW": -1.53, "RPBE": 0.47}, {"member": "CoAl(110)", "rev-vdW-DF2": -1.93, "r²SCAN+rVV10": -2.2, "optB88-vdW": -1.93, "RPBE": 0.35}, {"member": "IrAl(110)", "rev-vdW-DF2": -2.14, "r²SCAN+rVV10": -2.45, "optB88-vdW": -2.16, "RPBE": -0.02}, {"member": "NiAl(100)", "note": "It is 0.41 eV higher in rev-vdW-DF2 in the lowest pose found with no bond past the usual limit.", "rev-vdW-DF2": -3.22, "r²SCAN+rVV10": -3.54, "optB88-vdW": -3.31, "RPBE": -1.0}, {"member": "NiAl(110)", "rev-vdW-DF2": -1.47, "r²SCAN+rVV10": -1.64, "optB88-vdW": -1.56, "RPBE": 0.5}, {"member": "Ni₂Al₃(10-11)", "rev-vdW-DF2": -2.3, "r²SCAN+rVV10": -2.45, "optB88-vdW": -2.45, "RPBE": -0.4}, {"member": "RhAl(110)", "rev-vdW-DF2": -1.79, "r²SCAN+rVV10": -2.04, "optB88-vdW": -1.84, "RPBE": 0.41}, {"member": "RuAl(100)", "rev-vdW-DF2": -1.92, "r²SCAN+rVV10": -2.1, "optB88-vdW": -1.96, "RPBE": 0.06}, {"member": "RuAl(110)", "rev-vdW-DF2": -2.37, "r²SCAN+rVV10": -2.8, "optB88-vdW": -2.32, "RPBE": 0.13}, {"member": "η₂-CuAl(001)", "rev-vdW-DF2": -1.89, "r²SCAN+rVV10": -1.97, "optB88-vdW": -2.11, "RPBE": 0.06}, {"member": "θ-CuAl₂(001)", "rev-vdW-DF2": -1.79, "r²SCAN+rVV10": -2.0, "optB88-vdW": -1.95, "RPBE": 0.08}, {"member": "θ-CuAl₂(101)", "rev-vdW-DF2": -1.47, "r²SCAN+rVV10": -1.7, "optB88-vdW": -1.58, "RPBE": 0.19}], "agreement": {"margin": 0.05, "all methods but RPBE": {"on_each_member's_sign": {"agree": 12, "disagree": 0}, "on_each_pair's_order": {"agree": 52, "disagree": 4, "too_close_to_tell": 10}}, "all methods": {"on_each_member's_sign": {"agree": 2, "disagree": 9, "too_close_to_tell": 1}, "on_each_pair's_order": {"agree": 46, "disagree": 11, "too_close_to_tell": 9}}, "r²SCAN+rVV10 against rev-vdW-DF2": {"on_each_member's_sign": {"agree": 12, "disagree": 0}, "on_each_pair's_order": {"agree": 56, "disagree": 1, "too_close_to_tell": 9}, "mean_difference": -0.22, "mean_absolute_difference_as_percent_of_the_mean_size": 11.1, "mean_absolute_difference_in_changes_between_members_as_percent_of_their_mean_size": 23.3}, "optB88-vdW against rev-vdW-DF2": {"on_each_member's_sign": {"agree": 12, "disagree": 0}, "on_each_pair's_order": {"agree": 55, "disagree": 1, "too_close_to_tell": 10}, "mean_difference": -0.0808, "mean_absolute_difference_as_percent_of_the_mean_size": 4.5, "mean_absolute_difference_in_changes_between_members_as_percent_of_their_mean_size": 16.2}, "RPBE against rev-vdW-DF2": {"on_each_member's_sign": {"agree": 2, "disagree": 9, "too_close_to_tell": 1}, "on_each_pair's_order": {"agree": 49, "disagree": 7, "too_close_to_tell": 10}, "mean_difference": 2.05, "mean_absolute_difference_as_percent_of_the_mean_size": 103.5, "mean_absolute_difference_in_changes_between_members_as_percent_of_their_mean_size": 48.0}}}]}